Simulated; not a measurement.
{"formula": "AgAuTe4", "space_group": "P2/c", "property": "relaxed structure and ground state", "method": {"name": "r²SCANh", "program": "dft", "in_general": "The crystal is relaxed with density functional theory in a plane-wave PAW code, using r²SCANh, a hybrid of r²SCAN with a tenth of exact exchange, with spin. DFT starts from a learned potential's guess (PET-MAD or PET-OMat) where that lies near the starting structure, and from the starting structure too where the guess goes far. A few collinear magnetic orders are tried wherever a moment survives, and the relaxation keeps the starting symmetry unless such an order lowers it. All this is at 0 K, for perfectly ordered crystals, without zero-point energy, spin–orbit coupling, a Hubbard U or long-range dispersion forces. Here r²SCAN relaxes each crystal first and searches its magnetic orders. r²SCANh then relaxes it again on a coarser k-mesh, and its energy is corrected to the usual mesh by the change that r²SCAN shows between the two. That leaves an error of about 2 meV per atom in an insulator, and up to 20 in a metal. Where both functionals give a crystal no moments and a gap of over 0.15 eV, and r²SCAN shows that the coarser mesh displaces its structure, that is corrected in the same way.", "caveats": ["Spin–orbit coupling, which is left out, may narrow or close this gap. In our tests on 257 tellurides, pooled over methods from PBE and r²SCAN to hybrids and G₀W₀, it took 0.2 eV off the gap in the median, and up to 0.6."]}, "structure": {"cell": {"a": 9.001, "b": 4.648, "c": 10.195, "beta": 123.81}, "sites": [["Ag", "2e", 0, 0.0378, 0.25], ["Au", "2b", 0.5, 0.5, 0], ["Te", "4g", 0.2088, 0.4614, 0.2061], ["Te", "4g", 0.305, 0.1161, 0.0417]], "relaxed_in": "r²SCANh", "starting_structure": "a measured one from the Crystallography Open Database", "before_relaxation": {"space_group": "P2/c", "cell": {"a": 8.864, "b": 4.478, "c": 10.178, "beta": 124.44}, "sites": [["Ag", "2e", 0, 0.0182, 0.25], ["Au", "2b", 0.5, 0.5, 0], ["Te", "4g", 0.2014, 0.4722, 0.2011], ["Te", "4g", 0.3089, 0.0955, 0.0455]]}}, "values": {"volume_Å3_per_atom": 29.53, "density_g_per_cm3": 7.64, "formation_energy_eV_per_atom": -0.103, "band_gap_eV": 0.25, "least_direct_gap_eV": 0.88, "magnetic_order": "none"}, "measured": ["Measured at an unlisted temperature: a = 8.864 Å, b = 4.478 Å, c = 10.178 Å and β = 124.44° (TMPM. Tschermaks Mineralogische und Petrographische Mitteilungen 33, 203, 1984; COD 1509207). The relaxed volume is 6.4% larger. In the measured cell, the relaxed fractional coordinates put every atom within 0.10 Å of its measured place."], "notes_on_the_results": {"notes": ["Relaxed AgAuTe₄: space group P2/c, 12 atoms in the primitive cell, 29.53 Å³ per atom, 7.64 g/cm³", "Neighbours: Ag has 6 Te (2 at 2.79, 2 at 2.92 and 2 at 3.44 Å) [AgTe₆ octahedron, uneven bonds, angles 70 to 110°]. Au has 6 Te (2 at 2.67, 2 at 2.70 and 2 at 3.51 Å) [AuTe₄ square, angles 84 to 96°; 2 more Te at 4.18 Å]. Te1 has 1 Au at 2.67 Å, 1 Te at 2.78 Å and 2 Ag at 2.92 and 3.44 Å. Te2 has 2 Au at 2.70 and 3.51 Å, 1 Te at 2.78 Å and 1 Ag at 2.79 Å.", "Formation energy: −0.103 eV per atom, from fcc Ag (space group Fm-3m), fcc Au (space group Fm-3m) and trigonal Te (space group P3_121).", "Magnetism: no moments. No lower state with moments came from a search in r²SCAN, or from a start with high spins in r²SCANh.", "r²SCAN had relaxed the crystal to 29.46 Å³ per atom.", "Band gap (r²SCANh): 0.25 eV, indirect, from a point near k = (0.07, 0.5, 0.37) to the zone-boundary point k = (0, 0.5, 0). The least direct gap is 0.88 eV, at a point near k = (0.06, 0.5, 0.32). Spin–orbit coupling, which is left out, may narrow or close this gap. In our tests on 257 tellurides, pooled over methods from PBE and r²SCAN to hybrids and G₀W₀, it took 0.2 eV off the gap in the median, and up to 0.6. Here k is in the reciprocal axes of the conventional cell. On this structure r²SCAN has no gap."]}, "run_times": {"this_calculation": ["r²SCAN single point, 4 runs (12 atoms): from 9 s (48 k-points) to 17 s (128 k-points) on 4 vCPUs (AMD EPYC), summing to 52 s.", "r²SCAN single point, 4 runs (12 atoms): from 18 s (270 k-points) to 29 s (100 k-points, spin-polarised, light settings) on 16 vCPUs (Intel Xeon), summing to 94 s.", "r²SCAN relaxation (12 atoms, 112 k-points, 8 steps): 15 s on 16 vCPUs (AMD EPYC).", "r²SCANh single point, 3 runs (12 atoms, 48 k-points): from 55 s to 2.1 min on 16 vCPUs, summing to 4.4 min.", "r²SCANh single point, 3 runs (12 atoms, 48 k-points): from 2.1 min to 7.5 min (spin-polarised) on 16 vCPUs, summing to 13 min.", "PBEsol+U single point (12 atoms, 12 k-points, spin-polarised): 6 s on 4 vCPUs (AMD EPYC).", "r²SCANh relaxation (12 atoms, 48 k-points, 6 steps): 2.1 min on 16 vCPUs (AMD EPYC).", "r²SCAN single point with band energies, 3 runs (12 atoms, 140 k-points): from 9 s (bands at 10 k-points) to 18 s (bands at 202 k-points) on 16 vCPUs (AMD EPYC), summing to 37 s.", "r²SCANh single point with band energies, 3 runs (12 atoms, 48 k-points): from 49 s (bands at 9 k-points) to 57 s (bands at 6 k-points) on 16 vCPUs (AMD EPYC), summing to 2.6 min.", "Together these used 6.5 vCPU-hours."]}}